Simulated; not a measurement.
{"formula": "LaY4Se5", "space_group": "C2/m", "property": "Bader charges", "method": {"name": "r²SCAN, with Bader's analysis of the density", "program": "our DFT code", "known_error": "In our tests on over 100 crystals, our DFT code's and VASP's mean charges of an element differed by 0.01 e in the median, and by about 0.3 e at most, in perchlorates, where our DFT code's match a calculation with all the electrons."}, "notes": ["Sites are numbered by element in the order of the structure's list, and are given only where an element's atoms differ by 0.05 e or more.", "A Bader charge is not an oxidation state: in a salt it's usually smaller, and in an alloy it also counts how the atoms share the space.", "Our own script averages the atoms' charges, and gives any maximum of the density on a bond between two like atoms of a non-metal or metalloid to those atoms.", "Electrons between the atoms, as in an electride, count as an atom's unless the density has a maximum there."], "structure": {"cell": {"a": 13.708, "b": 4.1, "c": 10.16, "beta": 119.79}, "sites": [["La", "2a", 0, 0, 0], ["Y", "4i", 0.2064, 0, 0.7995], ["Y", "4i", 0.4028, 0, 0.6063], ["Se", "2c", 0, 0, 0.5], ["Se", "4i", 0.2057, 0, 0.3128], ["Se", "4i", 0.3923, 0, 0.1072]], "relaxed_in": "r²SCAN", "starting_structure": "a calculated one from the Alexandria database"}, "values": {"mean_charges_e": {"La": 1.41, "Y": 1.71, "Se": -1.65}, "charges_of_unlike_sites_e": {"Se1": -1.61, "Se2": -1.67, "Se3": -1.64}, "mean_basin_volumes_Å3": {"La": 23.4, "Y": 16.3, "Se": 31.8}}, "ground_state": {"method": "r²SCAN", "program": "our DFT code", "energy_above_hull_meV_per_atom": 6, "magnetic_order": "none"}, "run_times": {"this_property": ["Our DFT code, r²SCAN single point with Bader charges (10 atoms, 400 k-points): 18 s on 16 vCPUs (AMD EPYC)."]}}